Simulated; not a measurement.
{"formula": "Mg2CoSn2", "space_group": "P2_1/m", "property": "magnetic moments under pressure", "method": {"name": "r²SCAN, from cells of slightly less and more volume with the shape and atoms relaxed, at 0 K", "program": "dft", "known_error": "In our tests of r²SCAN on three strongly magnetic metals, the net moment's fall with pressure was within 12% of the measured one in two of them, but three times too small in YFe₂, and in 29 crystals whose d ln m/d ln V was 1 or more, another meta-GGA found no magnetic order in half, and typically differed by a factor of two in the rest."}, "notes": ["The values leave out spin–orbit coupling.", "The remaining notes are on the crystal's structure and ground state.", "r²SCAN puts the magnetic metals Cr, Fe and Co too low in energy beside many of their compounds, so one that has been made can seem unstable, most of all where that element is among its competing phases. r²SCAN puts grey tin, the reference for Sn, about 0.1 eV per atom too far below white tin, the metal (against the real difference in Mehl et al., arXiv:2010.07168). So a metal's formation energy can be about 0.1 eV too high for each Sn atom, as our fit to measured intermetallics also finds, with a wide scatter. That changes its energy above the hull only where elemental Sn is a competing phase."], "caution": "The crystal's structure or ground state is in some doubt; see the notes after the results.", "structure": {"cell": {"a": 5.935, "b": 4.239, "c": 8.404, "beta": 95.86}, "sites": [["Mg", "2e", 0.1417, 0.25, 0.1275], ["Mg", "2e", 0.2511, 0.25, 0.6401], ["Co", "2e", 0.4775, 0.25, 0.3775], ["Sn", "2e", 0.6334, 0.25, 0.1049], ["Sn", "2e", 0.7576, 0.25, 0.6248]], "relaxed_in": "r²SCAN", "starting_structure": "a guess, made by putting other elements into a known structure and scaling its cell"}, "values": {"log_moment_slope_with_log_volume": null, "hydrostatic_bulk_modulus_GPa": 57.0}, "ground_state": {"method": "r²SCAN", "program": "dft", "energy_above_hull_meV_per_atom": 110, "magnetic_order": "antiferromagnetic"}, "notes_on_the_results": {"notes": ["With 2% less and more volume (steps of 0.02 in ln V), and the shape and atoms relaxed, in the same magnetic order, the pressure changes by +1.20 and −1.08 GPa, which is a bulk modulus of 57.0 GPa. Each 1% of volume changes a by 0.30%, b by 0.31% and c by 0.40%, and the angles too.", "The moments are lost when squeezed, so no slope is given. From the squeezed cell to the stretched one, the integral of the spin density's size is 0.000, 0.102 and 0.149 μB per atom.", "The remaining notes are on the crystal's structure and ground state.", "The crystal's relaxation began in space group C2/m with 10 atoms in the primitive cell, and didn't keep that symmetry.", "DFT often gives a metal weak moments that the real one lacks, so this one's may not be real.", "Against the structure on which the magnetic orders were first compared, the lowest one's relaxation strains the crystal by up to 27.2% and shifts atoms by up to 0.81 Å."]}, "run_times": {"this_property": ["r²SCAN relaxation in a fixed cell, 10 runs (20 atoms, 210 k-points, spin-polarised): from 2.1 min to 9.8 min (both of those: 3 steps) on 16 vCPUs, summing to 48 min."]}}